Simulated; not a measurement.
{"material": "amorphous Ge₄₄Si₂₃Te₂₀Se₁₃", "nominal_atomic_percent": {"Ge": 44.0, "Se": 13.0, "Si": 23.0, "Te": 20.0}, "how_its_cells_were_made": "A learned potential (a NEP) cooled 6 melts of about 100 atoms (starting temperature 1200 K) at 0.7 K/ps, under 0.3 GPa, and another, PET-MAD, annealed them. VASP, in r²SCAN+rVV10 without spin, then relaxed each glass's atoms and volume at 0 K. The melts were cooled under a load, which was chosen to bring six trial glasses near their measured densities. So fast a quench leaves more disorder than a real glass has, and the composition may really crystallise or unmix.", "cell": "Number 4 of 6. One cell's values scatter about the glass's.", "atoms_in_the_cell": {"Ge": 44, "Se": 13, "Si": 23, "Te": 20}, "structure": {"method": "A learned potential's quench, last relaxed in r²SCAN+rVV10 by our DFT code.", "cubic_cell_side_angstrom": 13.743, "positions_angstrom": {"Ge": [[11.13, 1.53, 11.88], [11.06, 3.64, 4.39], [7.07, 1.5, 12.95], [0.98, 3.24, 2.61], [13.55, 4.18, 4.66], [11.46, 0.24, 8.24], [4.4, 9.97, 5.02], [10.71, 9.95, 9.54], [12.47, 2.59, 8.71], [1.99, 1.02, 2.15], [3.51, 11.91, 3.77], [3.35, 10.08, 11.02], [0.3, 12.0, 13.0], [2.58, 12.14, 12.16], [4.27, 9.43, 1.24], [11.09, 1.5, 0.57], [11.97, 13.53, 2.03], [10.95, 4.04, 7.39], [0.48, 3.49, 12.77], [12.83, 3.19, 1.05], [10.64, 13.74, 5.86], [0.5, 12.87, 1.57], [5.61, 8.78, 3.21], [9.05, 10.09, 5.09], [10.73, 7.15, 13.09], [5.86, 9.98, 7.0], [1.91, 9.09, 2.03], [8.76, 1.97, 11.19], [13.42, 9.63, 12.45], [7.12, 6.93, 0.42], [12.3, 11.86, 9.21], [0.64, 9.6, 6.86], [7.6, 10.33, 12.46], [7.51, 3.58, 9.66], [4.7, 3.18, 1.29], [5.06, 3.48, 9.1], [6.44, 6.2, 5.81], [1.77, 5.53, 13.38], [10.99, 8.0, 7.99], [12.15, 12.89, 11.52], [1.17, 11.17, 3.17], [0.97, 11.49, 8.46], [4.85, 0.01, 6.94], [8.89, 2.68, 7.78]], "Se": [[5.7, 4.08, 12.94], [6.42, 7.05, 9.5], [5.56, 1.47, 3.07], [1.06, 2.49, 8.04], [5.32, 1.03, 9.01], [7.11, 11.87, 2.05], [0.32, 5.87, 8.1], [0.63, 12.92, 6.29], [5.43, 4.01, 6.05], [3.23, 1.5, 5.88], [3.62, 7.04, 7.13], [8.69, 5.85, 12.41], [10.72, 11.6, 2.61]], "Si": [[9.14, 8.13, 6.5], [5.52, 6.52, 3.65], [7.74, 9.84, 2.99], [2.43, 2.18, 12.21], [3.62, 0.56, 3.85], [1.18, 4.3, 6.65], [11.1, 9.33, 11.85], [13.13, 7.59, 6.91], [10.42, 5.88, 8.99], [3.34, 5.03, 5.91], [8.29, 5.79, 10.06], [3.5, 1.34, 0.32], [1.87, 7.63, 3.91], [6.99, 7.9, 7.44], [2.59, 8.68, 5.83], [13.49, 11.12, 5.2], [3.29, 5.83, 3.68], [11.08, 11.49, 4.87], [12.58, 3.25, 11.05], [4.33, 12.96, 13.59], [4.07, 3.64, 11.33], [2.79, 4.62, 1.77], [4.8, 11.67, 1.73]], "Te": [[8.1, 10.41, 9.71], [2.93, 5.89, 11.06], [6.96, 4.89, 2.33], [4.19, 11.13, 8.67], [12.39, 1.18, 4.27], [10.3, 11.54, 12.9], [0.22, 7.66, 0.54], [1.05, 8.91, 10.38], [8.65, 1.76, 1.35], [12.05, 5.79, 10.98], [8.92, 0.33, 9.07], [7.57, 11.83, 6.31], [9.01, 5.98, 5.18], [1.98, 0.35, 10.51], [5.09, 8.63, 12.6], [8.46, 1.49, 5.39], [6.27, 12.66, 11.98], [9.22, 8.27, 1.64], [11.22, 5.03, 1.8], [13.14, 6.88, 4.34]]}}, "density": {"method": "The volume that VASP's r²SCAN+rVV10 gave after the learned potential's quench.", "known_error": "It was about 4% under the measured density in 32 chalcogenide glasses and films.", "g_per_cm3": 4.75}, "thermal_conductivity": {"method": "Calculated by the harmonic theory of Allen and Feldman, in r²SCAN+rVV10 without spin, by our plane-wave PAW DFT code. That relaxed the cell's atoms again at its volume, to 0.003 eV/Å, and found its force constants by perturbation theory, at 300 eV and Γ. They were interpolated to 4×4×4 wavevectors. The long-ranged forces of the Born charges are left out in this cell, where the filled and empty levels at that k-point, which may be a defect's, lie within 0.5 eV, and the levels there are smeared by 0.05 eV. A mode's diffusivity sums its couplings to the others by the heat flux, and we gave that sum's delta function a Gaussian's standard deviation of 0.49 meV, which is four spacings of the lower half of the modes. The modes have Bose–Einstein statistics, and the structure is frozen at every temperature. Anharmonicity, the long free paths of sound waves, any electrons' heat and a film's interfaces are left out.", "known_error": "It usually reads low, and it failed its check on changes. For about 35 chalcogenide glasses and films at room temperature, it gave a median of about 0.75 of the measured value, and 0.6 to 1.15 for eight in ten. Most bulk selenides read about 0.7, as did Ge₂Sb₂Te₅, the best-measured film, while one laboratory's films and two Te-rich glasses mostly read high. It followed the changes among bulk Ge–Ga–Se glasses, but among like tellurides it did worse than assuming none. Other temperatures are unchecked, and many such glasses soften or crystallise below 600 K.", "at_300_k_w_per_m_k": 0.224, "along_x_y_and_z_at_300_k_w_per_m_k": [0.217, 0.239, 0.217], "by_temperature_w_per_m_k": {"100 K": 0.194, "150 K": 0.211, "200 K": 0.218, "250 K": 0.222, "300 K": 0.224, "400 K": 0.226, "500 K": 0.228, "600 K": 0.228}}, "run_times": ["r²SCAN+rVV10 relaxation, perturbation theory and Allen–Feldman sums in our DFT code (100 atoms): 623 s on 16 vCPUs (AMD EPYC)."]}